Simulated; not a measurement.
{"formula": "EuAgScS3", "space_group": "C2/m", "property": "orbital make-up of the electronic states", "method": {"name": "r²SCAN, with Löwdin's projections of the states", "program": "our DFT code", "known_error": "In our tests on 61 crystals, our DFT code and VASP agreed within 0.05 eV on a centre and 1 point on a share nine times in ten, but another choice of orbitals often changes a share by 10 to 60% of itself, and typically moves a centre by 0.1 eV, or by 0.3 for an early metal's d and 0.7 for a metal's p."}, "notes": ["Our DFT code projects the states on free atoms' orbitals, made orthogonal by Löwdin's method, and our own script averages over energy, so counts and shares are approximate.", "A shell's centre is the mean energy of the middle 80% of its filled states, over all its element's atoms, and its marks are the means around their 10% and 90% points. Its count includes its share of the bonds, so a formally empty shell has one too.", "Energies are from the Fermi level, and states are counted down to −12 eV, or −17 for Eu 5d, Sc 3d and S 3p. A shell may have gaps between its marks, so its centre is a mean and needn't be a level. Weight in a distant band can pull a mark far out, and the centre too.", "Densities of states are of both spins, and are converged to about 5%, except beside narrow peaks and in dips. Those at the Fermi level are averaged over about 0.1 eV, so beside a steep edge they take in its tail.", "The rest of the states lies in shells that aren't named, such as most elements' outer s, or in no orbital, as between the atoms. Most metals' empty p shells aren't projected on, so their neighbours' counts and shares take in part of that weight.", "The d shells of Eu and Sc are wide enough to take in part of the neighbours' states, so their weight in the filled states and at the Fermi level can be too high.", "These states are calculated without spin–orbit coupling, which would split Eu 4f.", "The remaining notes are on the crystal's structure and ground state.", "r²SCAN can make the volume of a compound of divalent Eu 5% too small.", "r²SCAN can choose the wrong magnetic order in a metal."], "caution": "Some of these results are doubtful; see the notes after them.", "values": {"filled_shells": {"Ag 4d": {"electrons_per_atom": 9.8, "centre_eV": -4.74, "lower_mark_eV": -6.1, "upper_mark_eV": -2.7}, "Eu 5d": {"electrons_per_atom": 1.4, "centre_eV": null, "lower_mark_eV": null, "upper_mark_eV": -2.2}, "Eu 4f": {"electrons_per_atom": 6.9, "centre_eV": -0.18, "lower_mark_eV": -0.3, "upper_mark_eV": -0.1}, "Sc 3d": {"electrons_per_atom": 1.6, "centre_eV": null, "lower_mark_eV": null, "upper_mark_eV": -1.8}, "S 3p": {"electrons_per_atom": 4.8, "centre_eV": -4.06, "lower_mark_eV": -5.9, "upper_mark_eV": -2.2}}, "states_at_the_fermi_level_per_eV_per_atom": 0.25, "mean_states_per_eV_per_atom_in_ranges_from_the_fermi_level": {"−1.5 to 0 eV": 0.82, "−0.3 to 0 eV": 3.62, "0 to 0.3 eV": 0.08, "0 to 1.5 eV": 0.49}, "shares_at_the_fermi_level_percent": {"Eu 4f": 93, "Sc 3d": 2, "S 3p": 2, "Eu 5d": 1, "the rest": 1}, "states_at_the_fermi_level_per_eV_per_atom_of_its_element": {"Ag 4d": 0.004, "Eu 5d": 0.022, "Eu 4f": 1.42, "Sc 3d": 0.033, "S 3p": 0.011}}, "structure": {"cell": {"a": 16.751, "b": 3.811, "c": 8.156, "beta": 103.13}, "sites": [["Ag", "4i", 0.024, 0, 0.7134], ["Eu", "4i", 0.3649, 0, 0.9263], ["Sc", "4i", 0.3329, 0, 0.4134], ["S", "2a", 0, 0, 0], ["S", "2d", 0, 0.5, 0.5], ["S", "4i", 0.1741, 0, 0.3683], ["S", "4i", 0.1832, 0, 0.8145]], "relaxed_in": "r²SCAN", "starting_structure": "a calculated one from the Open Quantum Materials Database"}, "ground_state": {"method": "r²SCAN", "program": "our DFT code", "energy_above_hull_meV_per_atom": 51, "magnetic_order": "antiferromagnetic", "kind_of_order_is_decided_in_this_method": false}, "notes_on_the_results": {"notes": ["Part of Eu 5d lies far down, among the s bands, which pull its lower mark down to −13.7 eV, and can pull its centre too, which comes out at −5.69 eV, so neither is given as a value.", "Part of Sc 3d lies far down, among the s bands, which pull its lower mark down to −10.1 eV, and can pull its centre too, which comes out at −4.23 eV, so neither is given as a value.", "Averaged over about 0.1 eV, the curve that gives the ranges' means has 0.793 at its own Fermi level, so the figures at the Fermi level depend much on how the states are smeared and sampled.", "Within 1.5 eV of the Fermi level the density of states, per eV and atom and averaged over about 0.1 eV, is highest (4.62) at −0.15 eV. It stays above half of that from −0.28 to −0.08 eV. Unaveraged, it is under 0.002, as in a gap or a very light band, from about −0.81 to −0.41 eV.", "The remaining notes are on the crystal's structure and ground state.", "The magnetic order is undecided, since the lowest states are too close to rank with confidence.", "r²SCAN puts europium's filled 4f states too high, which often closes a gap. In that functional the crystal's electrons nearly fill whole bands, so the real one may well be a semiconductor."]}, "run_times": {"this_property": ["Our DFT code, r²SCAN single point with density of states (24 atoms, 135 k-points, 612-point k-mesh for the density of states, spin-polarised): 6.1 min on 16 vCPUs (Intel Xeon)."]}}